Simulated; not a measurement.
{"formula": "ScNi5B2", "space_group": "Immm", "property": "electric field gradients and quadrupole couplings", "method": {"name": "r²SCAN", "program": "our DFT code", "known_error": "In our tests on 74 crystals, 83 quadrupole couplings of various elements lay typically 10% from the measured ones, and within 25% four times in five, though small ones can be far off."}, "notes": ["The gradients are for atoms at rest. Vzz is the tensor's principal value of largest size. A coupling is the size of eQVzz/h, for the isotope's tabulated quadrupole moment Q (Stone, IAEA, INDC(NDS)-0833, 2021). A site's number counts its element's sites in the structure's order."], "caution": "Some of these results are doubtful; see the notes after them.", "structure": {"cell": {"a": 3.372, "b": 6.043, "c": 8.175}, "sites": [["Sc", "2a", 0, 0, 0], ["Ni", "2d", 0.5, 0, 0.5], ["Ni", "8l", 0, 0.1946, 0.3446], ["B", "4j", 0.5, 0, 0.2558]], "relaxed_in": "r²SCAN", "starting_structure": "a calculated one from the Alexandria database"}, "values": {"sites": {"Sc": {"Vzz_1e21_V_per_m2": -1.26, "asymmetry": 0.3, "isotope": "45Sc", "quadrupole_coupling_size_MHz": 6.69, "highest_NQR_line_MHz": 1.42}, "Ni1": {"Vzz_1e21_V_per_m2": -2.49, "asymmetry": 0.38, "isotope": "61Ni", "quadrupole_coupling_size_MHz": 9.76, "highest_NQR_line_MHz": 5.0}, "Ni2": {"Vzz_1e21_V_per_m2": 2.07, "asymmetry": 0.9, "isotope": "61Ni", "quadrupole_coupling_size_MHz": 8.09, "highest_NQR_line_MHz": 4.56}, "B": {"Vzz_1e21_V_per_m2": 0.55, "asymmetry": 0.46, "Vzz_axis": "along a", "isotope": "11B", "quadrupole_coupling_size_MHz": 0.543, "highest_NQR_line_MHz": 0.281}}}, "ground_state": {"method": "r²SCAN", "program": "our DFT code", "energy_above_hull_meV_per_atom": 33, "magnetic_order": "none"}, "notes_on_the_results": {"notes": ["By Löwdin's projections, B's p orbital along the axis of Vzz holds 0.91 electrons, and the two across it 0.99 each on average. These counts move charge from anions to cations, so they compare only between sites with like neighbours, and to about 0.03 electron. In our tests an imbalance of under 0.2 electron followed the gradient poorly.", "The gradient at Ni1 and Ni2 is less sure than the known error says. In our repeats of gradients over 0.3 × 10²¹ V/m² that passed our other checks, our DFT code's and VASP's sizes differed by over a quarter at 17 of 48 sites of Ni and 12 of 44 of Ir, against 4% of all others.", "At Sc, Ni1 and Ni2, a coarser mesh of k-points may change the gradient by up to a quarter, or by 0.04 × 10²¹ V/m² where it is small.", "Where the asymmetry is near 1, Vzz's sign and axis say little."]}, "run_times": {"this_property": ["Our DFT code, r²SCAN single point with electric field gradients, 2 runs (8 atoms): 14 s (2,304 k-points) and 26 s (5,184 k-points) on 16 vCPUs (AMD EPYC).", "Our DFT code, r²SCAN single point (8 atoms, 1,152 k-points): 35 s on 4 vCPUs (AMD EPYC).", "Together these used 13 vCPU-minutes."]}}